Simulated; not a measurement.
{"formula": "MnCoSi2", "space_group": "P2_1", "property": "magnetic moments under pressure", "method": {"name": "r²SCAN, from cells of slightly less and more volume with the shape and atoms relaxed, at 0 K", "program": "dft", "known_error": "In our tests of r²SCAN on three strongly magnetic metals, the net moment's fall with pressure was within 12% of the measured one in two of them, but three times too small in YFe₂, and in 29 crystals whose d ln m/d ln V was 1 or more, another meta-GGA found no magnetic order in half, and typically differed by a factor of two in the rest."}, "notes": ["The remaining notes are on the crystal's structure and ground state.", "r²SCAN puts the magnetic metals Cr, Fe and Co too low in energy beside many of their compounds, so one that has been made can seem unstable, most of all where that element is among its competing phases.", "r²SCAN can give a metal moments that are too large, or that the real one lacks, and can choose the wrong order."], "structure": {"cell": {"a": 4.487, "b": 4.431, "c": 4.471, "beta": 89.49}, "sites": [["Mn", "2a", 0.1052, 0, 0.366], ["Co", "2a", 0.3911, 0.2194, 0.86], ["Si", "2a", 0.0955, 0.5155, 0.1481], ["Si", "2a", 0.4092, 0.7029, 0.6601]], "relaxed_in": "r²SCAN", "starting_structure": "a calculated one from the Materials Project"}, "values": {"log_moment_slope_with_log_volume": 1.14, "hydrostatic_bulk_modulus_GPa": 204}, "ground_state": {"method": "r²SCAN", "program": "dft", "energy_above_hull_meV_per_atom": 51, "magnetic_order": "ferromagnetic"}, "notes_on_the_results": {"notes": ["With 2% less and more volume (steps of 0.02 in ln V), and the shape and atoms relaxed, in the same magnetic order, the pressure changes by +4.31 and −3.84 GPa, which is a bulk modulus of 204 GPa. Each 1% of volume changes a by 0.34%, b by 0.31% and c by 0.36%, and the angles too.", "The integral of the spin density's size, which is 0.66 μB per atom, changes by −2.23% when squeezed and by +2.34% when stretched, so d ln m/d ln V is 1.14. The net moment changes by −0.023 and +0.026 μB per formula unit."]}, "run_times": {"this_property": ["r²SCAN relaxation in a fixed cell, 7 runs (8 atoms, 972 k-points, spin-polarised): from 33 s (2 steps) to 59 s (4 steps) on 16 vCPUs (AMD EPYC), summing to 5.7 min."]}}